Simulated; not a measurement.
{"formula": "Rb2Pt3US6", "space_group": "Fmmm", "property": "surface energy and band edges", "of": {"face": "(0 1 1)", "termination": "2 S, with RbS at 0.24 Å beneath it as cut"}, "method": {"name": "r²SCAN on a slab, with HSE06 for the band edges that are marked so", "program": "dft", "known_error": "Magnets with a gap are untested, and on ten faces of other crystals ionisation energies were on average 0.8 eV too low in r²SCAN and 0.4 eV off in HSE06, and up to 1.7 and 1.1 too low."}, "notes": ["The slab was started in the crystal's magnetic order, and no other was tried at the face.", "Its f electrons can settle in other orbitals than the crystal's, which isn't checked directly. In our tests that moved a metal's surface energy by about 0.1 J/m², and made an oxide's far too high.", "The band edges are the crystal's own, and leave out the face's states in the gap.", "The moments are sizes, for each element's outermost atoms, however deep those lie. Each is within a sphere whose radius is about 0.4 of its atom's shortest bond, so a change in that bond at the face changes the value by that alone.", "The cut breaks 12.7 Rb–S (3.31 to 3.92 Å), 3.6 Pt–S (2.36 Å) and 1.8 U–S (2.77 Å) bonds per nm², besides 3.6 Pt–U (3.34 Å) contacts, for the two new faces together.", "The slab's atoms weren't shaken in DFT, so any distortion that orders the orbitals at the face may have been missed. In our tests with a U on six faces whose ions have a choice of orbitals, shaking lowered two surface energies, by 12 and 23%.", "The slab is bare and stoichiometric. A learned potential (PET-OMat) chose its cut and starting positions, from which r²SCAN relaxed it, with its middle held. A reconstruction may have been missed.", "The remaining notes are on the crystal's structure and ground state.", "A partly filled 5f shell has several states in r²SCAN, and a calculation can end in one that is up to 0.1 eV per atom above the lowest, with another gap and another ranking of the magnetic orders.", "The ground state's moments on uranium are the spins alone, without the orbital moments that spin–orbit coupling brings. The real moments on uranium, and their order, may be quite different, or they may vanish.", "r²SCAN puts the filled 5f levels of uranium too high and the empty ones too low, so the real gap may be much wider than r²SCAN's.", "The ground state's two gaps alone don't show whether spin–orbit coupling has inverted the bands.", "With spin–orbit coupling a gap in r²SCAN is usually too narrow, unless the bands are inverted, so it needn't be nearer the real one than the gap without.", "r²SCAN can choose the wrong magnetic order, or give one to a crystal that really has none."], "caution": "Some of these results are doubtful; see the notes after them.", "structure": {"cell": {"a": 9.819, "b": 14.603, "c": 17.011}, "sites": [["Rb", "8f", 0.25, 0.25, 0.25], ["Rb", "8h", 0, 0.1868, 0], ["Pt", "8g", 0.3265, 0, 0], ["Pt", "16n", 0.1633, 0, 0.1609], ["U", "8i", 0, 0, 0.3333], ["S", "16m", 0, 0.1092, 0.2001], ["S", "32p", 0.1943, 0.1098, 0.3997]], "relaxed_in": "r²SCAN", "starting_structure": "a measured one from the Crystallography Open Database", "slab": {"atoms": 72, "thickness_A": 16.6, "surface_cell": {"a": 9.82, "b": 11.21, "gamma": 90.0}}}, "values": {"surface_energy_J_per_m2": 0.59, "ionisation_energy_eV": 4.73, "electron_affinity_eV": 4.33, "ionisation_energy_hse06_eV": 5.78, "electron_affinity_hse06_eV": 3.64, "gap_at_face_eV": 0.18, "empty_surface_states_below_conduction_bottom_eV": 0.23, "tensile_surface_stress_averaged_over_directions_N_per_m": 0.1, "outer_atoms_move_out_from_slab_middle_A": {"S": -0.04}, "moment_within_spheres_of_topmost_atoms_μB": {"U": 1.26}, "their_moment_within_spheres_in_the_crystal_μB": {"U": 1.84}}, "ground_state": {"method": "r²SCAN", "program": "dft", "energy_above_hull_meV_per_atom": 0, "magnetic_order": "ferromagnetic", "kind_of_order_is_decided_in_this_method": false}, "notes_on_the_results": {"notes": ["The values leave out spin–orbit coupling, which takes the crystal's gap from 0.40 to 0.09 eV, and can move both band edges. If it inverts the bands, the real face may have states that cross the gap.", "The remaining notes are on the crystal's structure and ground state.", "The magnetic order is undecided, since the lowest states are too close to rank with confidence.", "The gap depends on the order: in r²SCAN and on the same k-points, another state, with opposed spins and no net moment, has a gap that is 0.06 eV wider."]}, "run_times": {"this_property": ["The learned potential PET-OMat, first guess at the structure, which DFT may not use (24 atoms): 13 s on 4 vCPUs (AMD EPYC).", "The learned potential PET-OMat, screening and relaxations of candidate slabs, 2 runs (at most 96 atoms): 2.0 min (1 face) and 7.6 min (13 faces) on 16 vCPUs (AMD EPYC).", "r²SCAN relaxation in a fixed cell, 4 runs (spin-polarised, cell with vacuum): from 98 s (48 atoms, 9 k-points, 5 steps) to 2.9 min (72 atoms, 6 k-points, 6 steps) on 16 vCPUs, summing to 8.5 min.", "r²SCAN single point, 8 runs (spin-polarised): from 26 s (24 atoms, 45 k-points) to 3.0 min (72 atoms, 9 k-points, cell with vacuum) on 16 vCPUs, summing to 11 min.", "r²SCAN single point with band energies, 4 runs (spin-polarised): from 22 s (24 atoms, 32 k-points, bands at 1 k-point) to 2.9 min (72 atoms, 9 k-points, bands at 12 k-points, cell with vacuum) on 16 vCPUs, summing to 6.6 min.", "HSE06 single point with band energies, 2 runs (24 atoms, 3×3×3 k-mesh, bands at 1 k-point, spin-polarised): 5.3 to 5.8 min each on 32 vCPUs.", "PBEsol+U single point, 2 runs (24 atoms, 4 k-points, spin-polarised): 20 to 47 s each on 4 vCPUs (AMD EPYC).", "PBEsol+U search for the lowest filling of the orbitals (24 atoms, 4 k-points, spin-polarised, light settings): 2.5 min on 4 vCPUs (AMD EPYC).", "HSE06 single point, 2 runs (48 atoms, 4 k-points, spin-polarised, cell with vacuum): 74 min to 2.9 h each on 32 vCPUs.", "Together these used 147 vCPU-hours.", "These runs were for 2 cuts of its faces together."]}}